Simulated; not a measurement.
{"formula": "Mn2Au8Zn", "space_group": "C2/m", "property": "electric field gradients and quadrupole couplings", "method": {"name": "r²SCAN", "program": "dft", "known_error": "These runs use the DFT code's usual PAW data, as the ground state did."}, "notes": ["The gradients are for atoms at rest. Vzz is the tensor's principal value of largest size. A coupling is the size of eQVzz/h, for the isotope's tabulated quadrupole moment Q (Stone, IAEA, INDC(NDS)-0833, 2021). A site's number counts its element's sites in the structure's order.", "Spin–orbit coupling is left out, which can move the gradients at and beside Au. In our tests it moved some heavy elements' by next to nothing, and Bi's in Bi₂Se₃ by over half.", "The gradients are those of the magnetic state, whose order, uneven filling of the orbitals or slight distortion can give a site a gradient or an asymmetry that the structure's symmetry forbids. Where it makes a site's atoms differ, the largest is given. An NQR line leaves out the hyperfine field of that order, which would split it.", "The remaining notes are on the crystal's structure and ground state.", "r²SCAN can give a metal moments that are too large, or that the real one lacks, and can choose the wrong order."], "caution": "Some of these results are doubtful; see the notes after them.", "values": {"sites": {"Mn": {"Vzz_1e21_V_per_m2": -0.62, "asymmetry": 0.79, "isotope": "55Mn", "quadrupole_coupling_size_MHz": 4.94, "highest_NQR_line_MHz": 1.35}, "Au1": {"Vzz_1e21_V_per_m2": 6.72, "asymmetry": 0.4, "Vzz_axis": "at 51° to its shortest bond (to Mn)", "isotope": "197Au", "quadrupole_coupling_size_MHz": 88.8, "highest_NQR_line_MHz": 45.6}, "Au2": {"Vzz_1e21_V_per_m2": 2.91, "asymmetry": 0.86, "Vzz_axis": "towards a neighbouring Au", "isotope": "197Au", "quadrupole_coupling_size_MHz": 38.5, "highest_NQR_line_MHz": 21.5}, "Au3": {"Vzz_1e21_V_per_m2": -10.8, "asymmetry": 0.7, "Vzz_axis": "at 82° to its shortest bond (to Mn)", "isotope": "197Au", "quadrupole_coupling_size_MHz": 142, "highest_NQR_line_MHz": 76.9}, "Au4": {"Vzz_1e21_V_per_m2": -5.4, "asymmetry": 0.41, "Vzz_axis": "at 56° to its shortest bond (to Mn)", "isotope": "197Au", "quadrupole_coupling_size_MHz": 71.5, "highest_NQR_line_MHz": 36.7}, "Zn": {"Vzz_1e21_V_per_m2": 1.14, "asymmetry": 0.24, "isotope": "67Zn", "quadrupole_coupling_size_MHz": 3.35, "highest_NQR_line_MHz": 0.995}}}, "structure": {"cell": {"a": 14.489, "b": 4.117, "c": 6.529, "beta": 108.09}, "sites": [["Mn", "4i", 0.2769, 0, 0.3575], ["Au", "4i", 0.0982, 0, 0.4439], ["Au", "4i", 0.179, 0, 0.9093], ["Au", "4i", 0.3593, 0, 0.8124], ["Au", "4i", 0.456, 0, 0.2722], ["Zn", "2a", 0, 0, 0]], "relaxed_in": "r²SCAN", "starting_structure": "a calculated one from the Alexandria database"}, "ground_state": {"method": "r²SCAN", "program": "dft", "energy_above_hull_meV_per_atom": 26, "magnetic_order": "antiferromagnetic"}, "notes_on_the_results": {"notes": ["At Au2, a coarser mesh of k-points changes the gradient by 6%.", "By Löwdin's projections in the DFT code, Au1's d orbitals hold 9.75 electrons, and dxy + dx²−y² − (dxz + dyz)/2 − dz² is 0.00, with z along the axis of Vzz; Au3's d orbitals hold 9.75 electrons, and dxy + dx²−y² − (dxz + dyz)/2 − dz² is 0.00, with z along the axis of Vzz; Au4's d orbitals hold 9.77 electrons, and dxy + dx²−y² − (dxz + dyz)/2 − dz² is +0.01, with z along the axis of Vzz. These counts move charge from anions to cations, so they compare only between sites with like neighbours, and to about 0.03 electron. A positive imbalance makes Vzz more positive, but uneven p orbitals, which aren't counted, often outweigh it.", "The gradient at Au1, Au2, Au3 and Au4 is less sure than the known error says. Those of linear gold(I) were 11 to 38% too small, and those of square-planar gold(III) up to 1.9 mm/s off, most of all where the measured one is near zero.", "At Mn and Zn, a coarser mesh of k-points may change the gradient by up to a quarter, or by 0.04 × 10²¹ V/m² where it is small.", "Where the asymmetry is near 1, Vzz's sign and axis say little."]}, "run_times": {"this_property": ["r²SCAN single point with electric field gradients (11 atoms, 1,152 k-points, spin-polarised): 6.1 min on 16 vCPUs (Intel Xeon).", "r²SCAN single point with electric field gradients on a coarser k-mesh as a check (11 atoms, 512 k-points, spin-polarised): 77 s on 16 vCPUs (Intel Xeon).", "r²SCAN single point (11 atoms, 512 k-points, spin-polarised): 1.8 min on 16 vCPUs (AMD EPYC).", "Together these used 2.4 vCPU-hours."]}}